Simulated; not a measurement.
{"formula": "ScZnIn", "space_group": "P6_3mc", "property": "orbital make-up of the electronic states", "method": {"name": "r²SCAN, with Löwdin's projections of the states", "program": "our DFT code", "known_error": "In our tests on 61 crystals, our DFT code and VASP agreed within 0.05 eV on a centre and 1 point on a share nine times in ten, but another choice of orbitals often changes a share by 10 to 60% of itself, and typically moves a centre by 0.1 eV, or by 0.3 for an early metal's d and 0.7 for a metal's p."}, "notes": ["Our DFT code projects the states on free atoms' orbitals, made orthogonal by Löwdin's method, and our own script averages over energy, so counts and shares are approximate.", "A shell's centre is the mean energy of the middle 80% of its filled states, over all its element's atoms, and its marks are the means around their 10% and 90% points. Its count includes its share of the bonds, so a formally empty shell has one too.", "In our tests against measurement (in arXiv:1505.05245 and arXiv:2007.11150), r²SCAN put the d states of Zn and Cd 1.6 to 3.2 eV too high.", "Energies are from the Fermi level, and states are counted down to −17 eV. A shell may have gaps between its marks, so its centre is a mean and needn't be a level. Weight in a distant band can pull a mark far out, and the centre too.", "Densities of states are of both spins, and are converged to about 5%, except beside narrow peaks and in dips. Those at the Fermi level are averaged over about 0.1 eV, so beside a steep edge they take in its tail.", "The rest of the states lies in shells that aren't named, such as most elements' outer s, or in no orbital, as between the atoms. Most metals' empty p shells aren't projected on, so their neighbours' counts and shares take in part of that weight.", "The d shell of Sc is wide enough to take in part of the neighbours' states, so its weight in the filled states and at the Fermi level can be too high.", "These states are calculated without spin–orbit coupling, which would split In 5p."], "values": {"filled_shells": {"Sc 3d": {"electrons_per_atom": 2.0, "centre_eV": -1.68, "lower_mark_eV": -5.4, "upper_mark_eV": -0.4}, "Zn 3d": {"electrons_per_atom": 9.9, "centre_eV": -7.57, "lower_mark_eV": -7.8, "upper_mark_eV": -7.4}, "In 5s": {"electrons_per_atom": 1.4, "centre_eV": -6.19, "lower_mark_eV": -8.3, "upper_mark_eV": -3.0}, "In 5p": {"electrons_per_atom": 3.1, "centre_eV": -2.46, "lower_mark_eV": -6.1, "upper_mark_eV": -0.8}}, "states_at_the_fermi_level_per_eV_per_atom": 0.18, "mean_states_per_eV_per_atom_in_ranges_from_the_fermi_level": {"−1.5 to 0 eV": 0.56, "−0.3 to 0 eV": 0.21, "0 to 0.3 eV": 0.22, "0 to 1.5 eV": 0.53}, "shares_at_the_fermi_level_percent": {"Sc 3d": 69, "In 5p": 18, "Zn 3d": 1, "In 5s": 1, "the rest": 12}, "states_at_the_fermi_level_per_eV_per_atom_of_its_element": {"Sc 3d": 0.37, "Zn 3d": 0.006, "In 5s": 0.004, "In 5p": 0.097}}, "structure": {"cell": {"a": 4.492, "c": 6.896}, "sites": [["Sc", "2a", 0, 0, 0], ["Zn", "2b", "1/3", "2/3", 0.1873], ["In", "2b", "1/3", "2/3", 0.7759]], "relaxed_in": "r²SCAN", "starting_structure": "a calculated one, made by putting other elements into a structure from the Materials Project or the Crystallography Open Database and relaxing it with the learned potential PET-OMat"}, "ground_state": {"method": "r²SCAN", "program": "our DFT code", "energy_above_hull_meV_per_atom": 0, "magnetic_order": "none"}, "notes_on_the_results": {"notes": ["Within 1.5 eV of the Fermi level the density of states, per eV and atom and averaged over about 0.1 eV, is highest (1.20) at the upper end of that range. Within 1.5 eV of the Fermi level it is lowest (0.18) at −0.05 eV."]}, "run_times": {"this_property": ["Our DFT code, r²SCAN single point with density of states (6 atoms, 405 k-points, 2,890-point k-mesh for the density of states): 45 s on 4 vCPUs (AMD EPYC)."]}}